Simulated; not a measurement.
{"series": "Ions by the loss of F from PbFₙ, in the gas", "what_changes": "the number of F ligands, n", "about": "These values are gathered from the members' own records, and the series may have further members that aren't given here. A pair of members is compared in the methods that have both. The methods disagree on it if two put it in opposite orders, each by more than any stated margin, and it's otherwise too close to tell if one is within that margin. Signs are counted likewise. A percentage is null where the mean size is within the margin. Agreement between methods doesn't show that they're right.", "quantities": [{"quantity": "the threshold at 0 K of dissociative attachment, with the electron on what is lost, in eV", "methods_and_checks": ["A threshold is the least energy that an electron has to bring for the parts at rest, with no barrier or resonance calculated, and a negative one means that the step gives out energy. Single points in PySCF, in a triple-zeta basis with diffuse functions (quadruple zeta for CCSD(T)), on ωB97X-D3(BJ) structures, with a shared spin–orbit shift and, unless the value is vertical, zero-point energy. A member may never have been made. Each ion has the lowest form that any start reached. Other isomers weren't searched for, and may lie lower. Thresholds of attachment aren't checked against measurements."], "members": [{"member": "e⁻ + PbF → Pb + F⁻", "note": "One determinant may give only part of the spin–orbit lowering of the free Pb, so thresholds that produce it may be too high.", "ωB97M-V": 0.8, "PBE0-D3(BJ)": 0.81, "r²SCAN-D4": 0.9, "B2GP-PLYP-D3(BJ)": 0.76, "CCSD(T)": 0.77}, {"member": "e⁻ + PbF2 → PbF + F⁻", "ωB97M-V": 1.08, "PBE0-D3(BJ)": 1.11, "r²SCAN-D4": 1.2, "B2GP-PLYP-D3(BJ)": 1.07, "CCSD(T)": 1.13}, {"member": "e⁻ + PbF3 → PbF2 + F⁻", "ωB97M-V": -1.89, "PBE0-D3(BJ)": -1.75, "r²SCAN-D4": -1.57, "B2GP-PLYP-D3(BJ)": -2.07, "CCSD(T)": -2.03}, {"member": "e⁻ + PbF4 → PbF3 + F⁻", "ωB97M-V": -0.28, "PBE0-D3(BJ)": -0.35, "r²SCAN-D4": -0.34, "B2GP-PLYP-D3(BJ)": -0.39, "CCSD(T)": -0.14}], "agreement": {"margin": 0.05, "all methods": {"on_each_member's_sign": {"agree": 4, "disagree": 0}, "on_each_pair's_order": {"agree": 6, "disagree": 0}}, "PBE0-D3(BJ) against ωB97M-V": {"on_each_member's_sign": {"agree": 4, "disagree": 0}, "on_each_pair's_order": {"agree": 6, "disagree": 0}, "mean_difference": 0.0275, "mean_absolute_difference_as_percent_of_the_mean_size": 6.2, "mean_absolute_difference_in_changes_between_members_as_percent_of_their_mean_size": 6.5}, "r²SCAN-D4 against ωB97M-V": {"on_each_member's_sign": {"agree": 4, "disagree": 0}, "on_each_pair's_order": {"agree": 6, "disagree": 0}, "mean_difference": 0.12, "mean_absolute_difference_as_percent_of_the_mean_size": 14.8, "mean_absolute_difference_in_changes_between_members_as_percent_of_their_mean_size": 11.6}, "B2GP-PLYP-D3(BJ) against ωB97M-V": {"on_each_member's_sign": {"agree": 4, "disagree": 0}, "on_each_pair's_order": {"agree": 6, "disagree": 0}, "mean_difference": -0.085, "mean_absolute_difference_as_percent_of_the_mean_size": 8.4, "mean_absolute_difference_in_changes_between_members_as_percent_of_their_mean_size": 5.8}, "CCSD(T) against ωB97M-V": {"on_each_member's_sign": {"agree": 4, "disagree": 0}, "on_each_pair's_order": {"agree": 6, "disagree": 0}, "mean_difference": 0.005, "mean_absolute_difference_as_percent_of_the_mean_size": 8.9, "mean_absolute_difference_in_changes_between_members_as_percent_of_their_mean_size": 9.2}}}, {"quantity": "the threshold at 0 K of dissociative ionisation, in eV", "methods_and_checks": ["A threshold is the least energy that an electron has to bring for the parts at rest, with no barrier or resonance calculated, and a negative one means that the step gives out energy. Single points in PySCF, in a triple-zeta basis with diffuse functions (quadruple zeta for CCSD(T)), on ωB97X-D3(BJ) structures, with a shared spin–orbit shift and, unless the value is vertical, zero-point energy. A member may never have been made. Each ion has the lowest form that any start reached. Other isomers weren't searched for, and may lie lower. The check that follows covers only the members that are marked as within it. On 16 measured thresholds of dissociative ionisation (of halomethanes, three hydrides and three carbonyls), ωB97M-V is off by a mean of 0.25 eV (2.1%), which passes the limit of 3% that was set beforehand, as do its trends."], "members": [{"member": "e⁻ + PbF → Pb⁺ + F + 2 e⁻", "ωB97M-V": 11.05, "PBE0-D3(BJ)": 11.06, "r²SCAN-D4": 11.29, "B2GP-PLYP-D3(BJ)": 11.05, "CCSD(T)": 11.1}, {"member": "e⁻ + PbF2 → PbF⁺ + F + 2 e⁻", "ωB97M-V": 11.94, "PBE0-D3(BJ)": 11.89, "r²SCAN-D4": 12.08, "B2GP-PLYP-D3(BJ)": 11.92, "CCSD(T)": 11.97}, {"member": "e⁻ + PbF3 → PbF2⁺ + F + 2 e⁻", "ωB97M-V": 12.88, "PBE0-D3(BJ)": 12.74, "r²SCAN-D4": 12.91, "B2GP-PLYP-D3(BJ)": 12.83, "CCSD(T)": 12.91}, {"member": "e⁻ + PbF4 → PbF3⁺ + F + 2 e⁻", "ωB97M-V": 13.94, "PBE0-D3(BJ)": 13.8, "r²SCAN-D4": 13.91, "B2GP-PLYP-D3(BJ)": 13.88, "CCSD(T)": 13.95}], "agreement": {"margin": 0.05, "all methods": {"on_each_member's_sign": {"agree": 4, "disagree": 0}, "on_each_pair's_order": {"agree": 6, "disagree": 0}}, "PBE0-D3(BJ) against ωB97M-V": {"on_each_member's_sign": {"agree": 4, "disagree": 0}, "on_each_pair's_order": {"agree": 6, "disagree": 0}, "mean_difference": -0.08, "mean_absolute_difference_as_percent_of_the_mean_size": 0.7, "mean_absolute_difference_in_changes_between_members_as_percent_of_their_mean_size": 5.6}, "r²SCAN-D4 against ωB97M-V": {"on_each_member's_sign": {"agree": 4, "disagree": 0}, "on_each_pair's_order": {"agree": 6, "disagree": 0}, "mean_difference": 0.095, "mean_absolute_difference_as_percent_of_the_mean_size": 0.9, "mean_absolute_difference_in_changes_between_members_as_percent_of_their_mean_size": 9.6}, "B2GP-PLYP-D3(BJ) against ωB97M-V": {"on_each_member's_sign": {"agree": 4, "disagree": 0}, "on_each_pair's_order": {"agree": 6, "disagree": 0}, "mean_difference": -0.0325, "mean_absolute_difference_as_percent_of_the_mean_size": 0.3, "mean_absolute_difference_in_changes_between_members_as_percent_of_their_mean_size": 2.2}, "CCSD(T) against ωB97M-V": {"on_each_member's_sign": {"agree": 4, "disagree": 0}, "on_each_pair's_order": {"agree": 6, "disagree": 0}, "mean_difference": 0.03, "mean_absolute_difference_as_percent_of_the_mean_size": 0.2, "mean_absolute_difference_in_changes_between_members_as_percent_of_their_mean_size": 1.2}}}, {"quantity": "the threshold at 0 K of dissociative attachment, with the electron on what remains, in eV", "methods_and_checks": ["A threshold is the least energy that an electron has to bring for the parts at rest, with no barrier or resonance calculated, and a negative one means that the step gives out energy. Single points in PySCF, in a triple-zeta basis with diffuse functions (quadruple zeta for CCSD(T)), on ωB97X-D3(BJ) structures, with a shared spin–orbit shift and, unless the value is vertical, zero-point energy. A member may never have been made. Each ion has the lowest form that any start reached. Other isomers weren't searched for, and may lie lower. Thresholds of attachment aren't checked against measurements."], "members": [{"member": "e⁻ + PbF → Pb⁻ + F", "ωB97M-V": 3.71, "PBE0-D3(BJ)": 3.48, "r²SCAN-D4": 3.52, "B2GP-PLYP-D3(BJ)": 3.67, "CCSD(T)": 3.58}, {"member": "e⁻ + PbF2 → PbF⁻ + F", "ωB97M-V": 3.49, "PBE0-D3(BJ)": 3.33, "r²SCAN-D4": 3.42, "B2GP-PLYP-D3(BJ)": 3.5, "CCSD(T)": 3.5}, {"member": "e⁻ + PbF3 → PbF2⁻ + F", "ωB97M-V": 0.17, "PBE0-D3(BJ)": 0.18, "r²SCAN-D4": 0.4, "B2GP-PLYP-D3(BJ)": 0.03, "CCSD(T)": 0.08}, {"member": "e⁻ + PbF4 → PbF3⁻ + F", "ωB97M-V": -1.95, "PBE0-D3(BJ)": -1.98, "r²SCAN-D4": -1.83, "B2GP-PLYP-D3(BJ)": -2.17, "CCSD(T)": -1.94}], "agreement": {"margin": 0.05, "all methods": {"on_each_member's_sign": {"agree": 3, "disagree": 0, "too_close_to_tell": 1}, "on_each_pair's_order": {"agree": 6, "disagree": 0}}, "PBE0-D3(BJ) against ωB97M-V": {"on_each_member's_sign": {"agree": 4, "disagree": 0}, "on_each_pair's_order": {"agree": 6, "disagree": 0}, "mean_difference": -0.103, "mean_absolute_difference_as_percent_of_the_mean_size": 4.6, "mean_absolute_difference_in_changes_between_members_as_percent_of_their_mean_size": 4.2}, "r²SCAN-D4 against ωB97M-V": {"on_each_member's_sign": {"agree": 4, "disagree": 0}, "on_each_pair's_order": {"agree": 6, "disagree": 0}, "mean_difference": 0.0225, "mean_absolute_difference_as_percent_of_the_mean_size": 6.5, "mean_absolute_difference_in_changes_between_members_as_percent_of_their_mean_size": 7.1}, "B2GP-PLYP-D3(BJ) against ωB97M-V": {"on_each_member's_sign": {"agree": 3, "disagree": 0, "too_close_to_tell": 1}, "on_each_pair's_order": {"agree": 6, "disagree": 0}, "mean_difference": -0.0975, "mean_absolute_difference_as_percent_of_the_mean_size": 4.4, "mean_absolute_difference_in_changes_between_members_as_percent_of_their_mean_size": 3.9}, "CCSD(T) against ωB97M-V": {"on_each_member's_sign": {"agree": 4, "disagree": 0}, "on_each_pair's_order": {"agree": 6, "disagree": 0}, "mean_difference": -0.05, "mean_absolute_difference_as_percent_of_the_mean_size": 2.6, "mean_absolute_difference_in_changes_between_members_as_percent_of_their_mean_size": 2.6}}}]}